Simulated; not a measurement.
{"formula": "LaRhGa4", "space_group": "Cmcm", "property": "Bader charges", "method": {"name": "r²SCAN, with Bader's analysis of the density", "program": "our DFT code", "known_error": "In our tests on over 100 crystals, our DFT code's and VASP's mean charges of an element differed by 0.01 e in the median, and by about 0.3 e at most, in perchlorates, where our DFT code's match a calculation with all the electrons."}, "notes": ["Sites are numbered by element in the order of the structure's list, and are given only where an element's atoms differ by 0.05 e or more.", "A Bader charge is not an oxidation state: in a salt it's usually smaller, and in an alloy it also counts how the atoms share the space.", "Our own script averages the atoms' charges, and gives any maximum of the density on a bond between two like atoms of a non-metal or metalloid to those atoms.", "Electrons between the atoms, as in an electride, count as an atom's unless the density has a maximum there."], "values": {"mean_charges_e": {"La": 1.41, "Rh": -1.12, "Ga": -0.07}, "charges_of_unlike_sites_e": {"Ga1": -0.39, "Ga2": -0.1, "Ga3": 0.1}, "mean_basin_volumes_Å3": {"La": 21.7, "Rh": 20.0, "Ga": 18.2}}, "structure": {"cell": {"a": 4.296, "b": 16.123, "c": 6.607}, "sites": [["La", "4c", 0, 0.3842, 0.25], ["Rh", "4c", 0, 0.7216, 0.25], ["Ga", "4a", 0, 0, 0], ["Ga", "4c", 0, 0.5719, 0.25], ["Ga", "8f", 0, 0.1864, 0.0536]], "relaxed_in": "r²SCAN", "starting_structure": "a calculated one from the Alexandria database"}, "ground_state": {"method": "r²SCAN", "program": "our DFT code", "energy_above_hull_meV_per_atom": 44, "magnetic_order": "none"}, "run_times": {"this_property": ["Our DFT code, r²SCAN single point with Bader charges (12 atoms, 360 k-points): 51 s on 4 vCPUs (AMD EPYC)."]}}